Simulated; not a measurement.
{"formula": "Sn4Te2SeS", "space_group": "P2/m", "property": "optical response and colour of a metal", "method": {"name": "r²SCAN+rVV10", "program": "dft", "known_error": "In our tests on 21 metals, its reflectance near 633 nm missed the measured one by 4 percentage points in the median, but by 19 to 28 in copper, TiN and AuAl₂, and in an earlier test by 38 in VN."}, "notes": ["The spectrum is that of independent particles, without local fields or spin–orbit coupling. The free electrons' damping isn't calculated, but taken as 0.1 eV. The transitions between bands are smeared by 0.1 eV, and their lifetimes, which would smooth peaks and dips, are left out.", "A reflectance is a flat surface's at normal incidence, and the colour is that of its mirror reflection in daylight. They and ε are means over polarisations. The film is free-standing and has that mean ε, and the sunlight is AM1.5G. The sphere is far smaller than the wavelength, and a value for a range is a mean over photon energy. The dip is the lowest clear local minimum from 390 to 750 nm, and its place is only rough.", "The remaining notes are on the crystal's structure and ground state.", "The ground state's two gaps alone don't show whether spin–orbit coupling has inverted the bands."], "caution": "Some of these results are doubtful; see the notes after them.", "values": {"unscreened_plasma_energy_of_free_electrons_eV": null, "polarisation_of_plasmon_and_onset": "none, as they are those of the mean ε", "lowest_plasmon_eV": null, "interband_onset_eV": null, "reflectance_percent": {"450 nm": 68, "550 nm": 68, "633 nm": 70, "650 nm": 69}, "permittivity_at_633_nm": {"ε1": -2.2, "ε2": 58}, "dip_in_reflectance": {"wavelength_nm": 520, "reflectance_percent": 64}, "interband_ε2": {"0.5 eV": 11, "0.75 eV": 16, "1 eV": 28, "1.25 eV": 34, "1.5 eV": 46, "2 eV": 55, "3 eV": 18, "5 eV": 3.7}, "plasmonic_quality_−ε1/ε2_at_633_nm": 0.04, "colour_CIELAB": {"L*": 86, "a*": 3, "b*": 1, "C*": 3}, "sunlight_absorbed_by_an_opaque_piece_percent": 36, "daylight_through_a_10_nm_film_percent": 10, "width_of_hyperbolic_range_eV": 0.0, "absorption_of_a_small_sphere_in_water_um2_per_um3": {"400 to 700 nm": 8.4, "700 to 1350 nm": 1.7}, "mean_interband_ε2_from_800_to_2500_nm": 27}, "structure": {"cell": {"a": 7.446, "b": 4.327, "c": 7.492, "beta": 109.6}, "sites": [["Sn", "2m", 0.2706, 0, 0.7518], ["Sn", "2n", 0.273, 0.5, 0.2622], ["Te", "1a", 0, 0, 0], ["Te", "1f", 0, 0.5, 0.5], ["Se", "1e", 0.5, 0.5, 0], ["S", "1g", 0.5, 0, 0.5]], "relaxed_in": "r²SCAN+rVV10", "starting_structure": "a calculated one from the Alexandria database"}, "ground_state": {"method": "r²SCAN+rVV10", "program": "dft", "energy_above_hull_meV_per_atom": 50, "magnetic_order": "none"}, "notes_on_the_results": {"notes": ["In this method it is a semimetal, whose few free carriers depend on how the Fermi level is smeared. Their plasma energy comes out about 0.4 eV, which is too rough to count as a value, and the plasmon gets none either.", "Up to 8 eV, the mean ε₂ of the transitions between bands has local peaks of 59 at 1.8 eV, 4.0 at 6.0 eV and 4.6 at 7.4 eV. It is already over 1 at 0.3 eV, the lowest energy that is looked at, so no onset is given.", "At 633 nm, by axis, ε is −4.3 + 57i at 13° from c, −3.0 + 58i along b and 0.56 + 58i at 32° from a.", "The absorption of a small sphere of it in water has no strong, clear peak between 0.5 and 5 eV, but rises to 143 μm² per μm³ by 5 eV. The sphere's plasmon needs ε₁ near −3.5 and a small ε₂.", "From 6.58 eV to 6.65 eV, ε₁ is negative for one polarisation and positive for another. But to count as hyperbolic it has to be larger in size than ε₂ in both, and no such range is 0.05 eV wide. Within that stretch it comes nearest at 6.60 eV, where ε is −0.99 + 3.2i along b and 0.06 + 3.7i perpendicular to the bc plane.", "The remaining notes are on the crystal's structure and ground state.", "The ground state's bands, in r²SCAN+rVV10, touch or overlap only slightly, and that functional can close a real gap."]}, "run_times": {"this_property": ["r²SCAN+rVV10 single point with independent-particle optics (8 atoms, 128 k-points, 63 empty bands): 71 min on 4 vCPUs (AMD EPYC)."]}}